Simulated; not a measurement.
{"formula": "CuV2S4", "space_group": "F-43m", "property": "relaxed structure and formation energy", "method": {"name": "r²SCAN", "program": "dft", "known_error": "On compounds other than oxides and halides in our tests, it missed measured formation enthalpies by 0.06 eV per atom and volumes by 1.6% on average. Its competing phases and elements may have used any of our builds. Put on one zero, their energies agreed within 0.13 meV per atom in nine of ten, but about one magnetic run in fifty ended in another state."}, "notes": ["A learned potential took the relaxation's first steps, and DFT finished it. No distortion of lower symmetry was looked for, except any that an order of spins or orbitals brings, so the crystal may be unstable against one.", "The hull is built from a list of measured and predicted phases of these elements, in the same method. Most of those were relaxed by a learned potential and then loosely by DFT, which in a few left the potential's cell as it was.", "In our tests the cohesive energies of 22 transition metals missed by 0.4 eV per atom on average, and a compound carries its elements' errors in proportion.", "A label such as Cu1 counts that element's sites, in the structure's order.", "The formation energy is relative to fcc Cu, bcc V and orthorhombic S₈.", "The relaxed crystal is itself among the listed phases, one from the Materials Project.", "r²SCAN can choose the wrong magnetic order, or give one to a crystal that really has none."], "caution": "Some of these results are doubtful; see the notes after them.", "structure": {"cell": {"a": 9.845}, "sites": [["Cu", "4a", 0, 0, 0], ["Cu", "4c", 0.25, 0.25, 0.25], ["V", "16e", 0.618, 0.618, 0.618], ["S", "16e", 0.3785, 0.3785, 0.3785], ["S", "16e", 0.8667, 0.8667, 0.8667]], "relaxed_in": "r²SCAN", "before_relaxation": {"source": "a calculated one from the Materials Project", "space_group": "F-43m", "cell": {"a": 9.872}, "sites": [["Cu", "4a", 0, 0, 0], ["Cu", "4c", 0.25, 0.25, 0.25], ["V", "16e", 0.6159, 0.6159, 0.6159], ["S", "16e", 0.378, 0.378, 0.378], ["S", "16e", 0.8654, 0.8654, 0.8654]]}}, "values": {"formation_energy_eV_per_atom": -1.003, "energy_above_hull_meV_per_atom": 13, "cohesive_energy_eV_per_atom": 4.58, "band_gap_eV": 0.09, "gap_is_direct": false, "least_direct_gap_eV": 0.21, "density_g_per_cm3": 4.09, "volume_Å3_per_atom": 17.04, "magnetic_order": "ferromagnetic", "kind_of_order_is_decided_in_this_method": true, "net_moment_μB_per_formula_unit": 3.0, "dimensions_of_bonding": 3, "is_polar": false, "nearest_neighbours_Å": {"Cu–S": 2.19, "V–S": 2.36}, "neighbours": {"Cu1": "4 S at 2.27 Å [CuS₄ tetrahedron]", "Cu2": "4 S at 2.19 Å [CuS₄ tetrahedron]", "V": "6 S (3 at 2.36 and 3 at 2.46 Å) [VS₆ octahedron, angles 83 to 93°]", "S1": "1 Cu at 2.19 Å and 3 V at 2.36 Å", "S2": "1 Cu at 2.27 Å and 3 V at 2.46 Å"}, "shortest_distances_of_other_pairs_Å": {"V–V": 3.29}, "lowest_mixture_of_other_formulas": [{"formula": "V5S8", "space_group": "C2/m", "share_of_atoms": 0.619, "formation_energy_eV_per_atom": -1.2, "structure_is_from": "the Materials Project"}, {"formula": "Cu3VS4", "space_group": "P-43m", "share_of_atoms": 0.381, "formation_energy_eV_per_atom": -0.718, "structure_is_from": "the Materials Project"}], "energy_above_that_mixture_meV_per_atom": 13}, "measured": ["Measured on CuV2S4 (spinel, Fd-3m): band gap 0 eV (a metal, no gap).", "Measured on CuV2S4 (spinel, Fd-3m): density 4.12 g/cm³ (X-ray density)."], "notes_on_the_results": {"notes": ["Through its 4 S, each Cu shares corners with 12 V. Through its 6 S, V shares edges with 6 V, and corners with 6 Cu.", "Another structure of this formula, one from the Materials Project in space group Fd-3m, lies 7 meV per atom above the crystal.", "The V ions lie on a symmetry axis and, by a rough count from the net moment, may have their d level partly filled, and no run started from a Jahn–Teller distortion that alternates from ion to ion. So r²SCAN could have missed a gap that needs such a distortion, or an order of the orbitals or charges.", "The band gap runs from the top of the valence bands at Γ in the minority spin to the bottom of the conduction bands at W in the other. The least direct gap within one spin lies at Γ.", "Calculated moments can open a gap as narrow as this crystal's in one that is really a metal, as r²SCAN's do in TaSe₂, though a real gap may also be wider."]}, "run_times": {"relaxation_and_ground_state": ["The learned potential PET-OMat, first guess at the structure, which DFT may not use (14 atoms): 16 s on 4 vCPUs (AMD EPYC).", "r²SCAN single point, 3 runs (14 atoms): from 9 s (6×6×6 k-mesh, light settings) to 16 s (6×6×6 k-mesh, spin-polarised, light settings) on 4 vCPUs (AMD EPYC), summing to 41 s.", "r²SCAN single point, 6 runs (spin-polarised): from 12 s (28 atoms, 108 k-points, light settings) to 53 s (28 atoms, 256 k-points) on 16 vCPUs (AMD EPYC), summing to 2.5 min.", "r²SCAN relaxation, 8 runs (spin-polarised): from 9 s (14 atoms, 7×7×7 k-mesh, 2 steps) to 83 s (28 atoms, 96 k-points, 9 steps) on 16 vCPUs (AMD EPYC), summing to 3.8 min.", "r²SCAN single point with band energies, 3 runs (14 atoms, 8×8×8 k-mesh, spin-polarised): from 12 s (bands at 11 k-points) to 21 s (bands at 45 k-points) on 16 vCPUs (AMD EPYC), summing to 46 s.", "Together these used 2.0 vCPU-hours."]}}